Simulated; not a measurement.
{"film": "amorphous InGaZnO₄", "defect": "one added H", "series": "Added H atoms in amorphous InGaZnO₄, from site to site", "method": "Plane-wave PAW DFT in our DFT code, at the one k-point (¼, ¼, ¼) and at the film's own fixed lattice. r²SCAN found the structures, with the middle of a smooth cutoff at 330 eV in the searches and then at 540 eV. HSE06, DD-PBE0 and HISS are single points at those structures, at 510 eV. DD-PBE0 has 1/ε∞ = 0.276 of exact exchange, by the film's calculated ε∞, and HISS is a double range-separated hybrid. An even number of electrons was relaxed without spin, and then tested for a lower magnetic state in r²SCAN, but in the hybrids only at saddles with a narrow gap. \"HSE06, relaxed\" is no single point, but has each structure converged again in HSE06. At each charge DFT relaxed starting structures about the site, and for a full shell that stayed there a learned potential proposed more. The lowest form at the site was taken, which needn't be the lowest in the cell. Where hops were searched, it then settled, step by step, into any lower minimum that it reaches with its electrons kept, either over less than 0.2 eV or, if that minimum is no hop away, by a way no higher than its lowest hop. Values are for the settled form unless they say otherwise. H was searched throughout one sphere, of radius 3.5 Å about an O, so its forms lie at different places. At +1 it's a hydroxyl. At −1 it was searched as H⁻ on metal, and separately as a hydroxyl beside two electrons that metals trap within 4.2 Å of the H, and a level takes the lower of those in each method unless it says otherwise. That second search mostly began by drawing two metals together as the O between them made way. It had no learned potential, hops or settling, so how fast its form arises is unknown, and charge 0 wasn't started from it. A hop moves an O or H by over 1.5 Å to another site, or changes what an H is bonded to. It keeps any trapped electrons at every minimum and saddle on its way, and in r²SCAN has a barrier back of at least 0.15 eV. Its barrier is r²SCAN's highest saddle over the start, with no zero-point energy or correction for images. Where it has several, those within 0.1 eV of that one were tested too, and some lower ones, as where its prefactor is large. Its rate adds the waiting time over any of them that lengthens the wait by a quarter or more in some method. An untested one may still be the slowest. A rate is along that one way, and counts no time in any minimum but the start. A hop's end may fall further. A single hop may be undone, so these aren't the activation energies of diffusion. Climbing-image nudged elastic bands (NEBs) ran towards the likeliest neighbouring minima. A saddle was sought at each hump, and any that converged was relaxed down both sides, until saddles, or NEBs with no hump, joined the two ends, or a few rounds had run. The lowest hops found are given, with each sort of end in turn. Rates are from harmonic transition-state theory with quantum modes and no thermal expansion, times Skodje and Truhlar's tunnelling factor for a parabolic barrier. A prefactor is one saddle's rate divided by exp(−barrier/kT), so it includes the zero-point energy, which the barrier leaves out. Every method's rate has r²SCAN's prefactor, in which any other mode within 15 cm⁻¹ of zero counts as 15. The modes are the whole cell's, at the lower cutoff. Structures and charges are r²SCAN's. In, Ga and Zn count as bonded to O within 2.65, 2.35 and 2.5 Å, and to H within 2.45, 2.2 and 2.25. A bond to O is broken or made if it passes that by 0.15 Å on both sides. Coordinates are in Å from the O, the vacant site, the H or the middle of two H.", "film's_making": "The film is modelled by 8 cubic, periodic and stoichiometric cells of 168 atoms, with no surface and no hydrogen of their own. A learned potential cooled each from a melt, at 10 K/ps from 1,900 to 700 K, at no pressure. r²SCAN relaxed the cells to zero pressure, though a cube keeps a shear stress of about 1 GPa, and aged them: it put a vacancy (neutral, and +2) or a proton at each O, or a hydride beside each metal atom, relaxed, undid that and relaxed again, and kept any form that was over 0.04 eV lower with no O–O or metal–metal bond. A wider search can still find lower ones. A sputtered or ALD film isn't made so, and its structure may differ.", "known_errors": "At 34 sites r²SCAN's search was repeated with twice the effort and another seed. Of their 50 lowest barriers, 37 stayed within 0.05 eV. The rest moved by a median of 24%, and three several-fold, mostly as the defect began in another form. At the full cutoff and with opposite finite differences, 12 hops' r²SCAN prefactors moved by 0.08 of a decade (root mean square; 20%), but the harmonic approximation itself wasn't tested. Converged again in cells eight times as large, in r²SCAN at the lower cutoff, 61 barriers moved by 0.10 eV (root mean square; 12% of their mean), and most where the defect rearranges the film widely. Nine more had saddles whose filled level lay over r²SCAN's conduction edge or within 0.3 eV of it, and at least four of those ionised. Even with their electrons kept at the defect, the nine fell by 25% on average (17% in HSE06 at those structures), and two by over 75%. At the same structures, 31 r²SCAN barriers differed in VASP by 0.05 eV (root mean square; 6%). Against the RPA at the same structures, 36 barriers of defects with H were on average 12% lower in r²SCAN, and 7 to 8% in HSE06 and DD-PBE0, while HISS's scattered by 12%. For 24 of bare vacancies, the root mean square difference was 5% in HSE06 and DD-PBE0, 10% in r²SCAN and 14% in HISS. ", "lab_check": "We found no measurement of single hops in a film, or of H⁻'s, so only H⁺'s long-range diffusion was tested. For H⁺ in crystalline In₂O₃, HSE06's diffusivity at 450 °C was 6 times the measured one, within our bar of 30 times, but its activation energy was 44% (0.21 eV) too high, which misses our bar of 25%. In amorphous InGaZnO₄, HSE06's diffusivity (a geometric mean of eight cells) was off from four measured ones by a factor of 12 (from the logarithms' root mean square), within the bar of 30, being about 12 times too low at 100 °C and 19 times too high at 400. Its activation energy was 54% (0.44 eV) over the slope through those four, which misses the bar of 25%, and the other methods' were 46 to 68% over. The search was widened after the first comparison, in which HSE06 had a factor of 14 and 61%. The four are from one study, by way of a later paper's figure, of films rich in H whose ratio we took to be 1:1:1, and don't lie on one line: deuterium's slope up to 200 °C is 0.89 eV, and H's from 300 °C is 1.29. In crystalline ZnO, where we set no bar as measured slopes disagree, HSE06's diffusivity at 300 °C was about 85 times two measured ones, which traps may lower. Models of films' anneals and transistors' drift that were built on like calculations have missed their tests against measurements.", "cell": {"atoms": "In24 Ga24 Zn24 O96", "side_Å": 12.93, "film's_density_g/cm³": 5.84}, "site": "cell 1, site 81, an O that was chosen at random, apart from its cell's others", "charges": [{"charge": "+1", "start": {"hydrogen_is": "a hydroxyl", "hydrogen": [{"nearest_O_Å": 0.999, "next_O_Å": 1.66, "between_those_O_Å": 2.66, "nearest_O's_metals": "Zn at 1.99 Å (4 O), In at 2.10 Å (4 O)", "Bader_charge_e": 0.61}]}, "search": "33 relaxations at neighbouring places, 106 NEBs and 124 saddles, after pooling with another search in this cell", "hops": [{"hop": "the proton moves to another O", "saddles_on_the_way": 3, "at_the_highest": "a rearrangement on the way", "H_moves_Å": [1.58], "film's_change": {"furthest_move": "Zn by 1.23 Å", "move_over_0.5_Å": "3 Zn, 1 Ga, 1 O and 2 In", "bonds_broken": "1 In–O, 1 Ga–O and 3 Zn–O", "bonds_made": "2 In–O, 1 Ga–O and 3 Zn–O"}, "saddle": {"its_unstable_mode_moves_most": "Zn", "hydrogen": [{"nearest_O_Å": 0.969, "next_O_Å": 2.15, "between_those_O_Å": 2.73, "nearest_O's_metals": "Zn at 1.93 Å (5 O), Ga at 2.07 Å (5 O), In at 2.23 Å (6 O)", "Bader_charge_e": 0.59}], "atoms_within_3.5_Å_of_the_moving_H_xyz": "H 0.00 0.00 0.00; O 0.55 -0.37 0.71; O -1.43 -1.32 -0.92; Zn 0.40 -2.25 0.30; Zn -1.91 0.46 -1.61; Ga -0.55 -0.27 2.46; O 1.53 2.15 -0.45; O -2.15 0.26 1.62; In 2.15 1.07 1.31; O -0.74 2.04 -1.85; Zn 1.13 1.50 -2.27; O 1.66 -0.32 -2.45; O 0.49 1.21 2.79; Zn -0.23 3.23 -0.33; O 1.08 -2.79 -1.48; In 0.16 -1.60 -3.05; O 0.09 -2.02 2.82; In 2.86 -1.50 -1.26", "imaginary_wavenumber_cm⁻¹": 71}, "end": {"hydrogen_is": "a hydroxyl", "hydrogen": [{"nearest_O_Å": 0.969, "next_O_Å": 2.32, "between_those_O_Å": 2.89, "nearest_O's_metals": "Zn at 1.91 Å (4 O), Ga at 2.12 Å (5 O), In at 2.35 Å (6 O)", "Bader_charge_e": 0.57}]}, "end_over_the_start_eV": {"r²SCAN": 0.0, "HSE06": 0.0, "DD-PBE0": -0.01, "HISS": -0.08, "HSE06, relaxed": 0.01}, "barrier_eV": {"r²SCAN": 0.26, "HSE06": 0.35, "DD-PBE0": 0.36, "HISS": 0.44, "HSE06, relaxed": 0.36}, "barrier's_range_across_methods": {"eV": 0.17, "percent_of_their_mean": 49}, "zero-point_change_eV": -0.04, "other_saddles_that_slow_it": [{"over_r²SCAN's_highest_eV": {"r²SCAN": -0.01, "HSE06": -0.02, "DD-PBE0": -0.01, "HISS": 0.02}, "imaginary_wavenumber_cm⁻¹": 54, "zero-point_change_eV": -0.04, "prefactor_THz": {"100 °C": 16.0, "250 °C": 14.0, "400 °C": 14.0}}], "rates": {"100 °C": {"prefactor_THz": 8.6, "log10_of_the_rate_per_second": {"r²SCAN": 9.3, "HSE06": 8.1, "DD-PBE0": 7.9, "HISS": 6.8, "HSE06, relaxed": 8.0}, "range_in_decades": 2.5, "H's_rate_over_D's": 0.9}, "250 °C": {"prefactor_THz": 8.2, "log10_of_the_rate_per_second": {"r²SCAN": 10.2, "HSE06": 9.4, "DD-PBE0": 9.3, "HISS": 8.4, "HSE06, relaxed": 9.3}, "range_in_decades": 1.8, "H's_rate_over_D's": 0.9}, "400 °C": {"prefactor_THz": 8.3, "log10_of_the_rate_per_second": {"r²SCAN": 10.8, "HSE06": 10.1, "DD-PBE0": 10.0, "HISS": 9.4, "HSE06, relaxed": 10.1}, "range_in_decades": 1.4, "H's_rate_over_D's": 0.9}}, "notes": ["Its rates, and H's over D's (in r²SCAN), count the other saddle given too, while the barrier and the prefactor beside them are those of r²SCAN's highest alone. A height over it is from single points at both saddles, as the search left them, with spin tested only at a narrow gap. Relaxed HSE06 takes HSE06's."]}, {"hop": "the proton moves to another O", "saddles_on_the_way": 5, "at_the_highest": "a rearrangement on the way", "H_moves_Å": [5.06], "film's_change": {"furthest_move": "O by 1.89 Å", "move_over_0.5_Å": "3 O, 1 Ga, 2 In and 1 Zn", "bonds_broken": "1 In–O and 2 Zn–O", "bonds_made": "4 In–O, 1 Ga–O and 1 Zn–O"}, "saddle": {"its_unstable_mode_moves_most": "H", "hydrogen": [{"nearest_O_Å": 0.982, "next_O_Å": 1.94, "between_those_O_Å": 2.71, "nearest_O's_metals": "In at 2.17 Å (5 O), Zn at 2.30 Å (4 O), Ga at 2.31 Å (5 O)", "Bader_charge_e": 0.57}], "atoms_within_3.5_Å_of_the_moving_H_xyz": "H 0.00 0.00 0.00; O -0.15 0.79 0.57; O -0.70 -0.52 -1.73; Ga -0.95 1.40 -1.51; In -0.98 -0.26 2.28; In 2.17 -1.32 0.77; O 0.84 -2.55 -0.18; O 1.09 -0.52 2.52; Zn 1.65 1.26 1.94; O 2.16 -0.14 -2.03; O 2.85 0.66 0.52; O -2.65 1.17 -0.91; O 0.35 2.74 -1.28; In 2.28 1.75 -1.28; In -2.78 -0.87 -1.46; Ga -0.78 -3.19 0.27; O -2.92 -0.48 1.58; O -1.00 -2.52 2.09; In 0.73 -0.89 -3.30", "imaginary_wavenumber_cm⁻¹": 62}, "end": {"hydrogen_is": "a hydroxyl", "hydrogen": [{"nearest_O_Å": 1.006, "next_O_Å": 1.61, "between_those_O_Å": 2.62, "nearest_O's_metals": "Ga at 2.16 Å (5 O), In at 2.16 Å (5 O), In at 2.21 Å (6 O)", "Bader_charge_e": 0.62}]}, "end_over_the_start_eV": {"r²SCAN": -0.26, "HSE06": -0.19, "DD-PBE0": -0.19, "HISS": -0.17, "HSE06, relaxed": -0.18}, "barrier_eV": {"r²SCAN": 0.52, "HSE06": 0.54, "DD-PBE0": 0.54, "HISS": 0.52, "HSE06, relaxed": 0.55}, "barrier's_range_across_methods": {"eV": 0.03, "percent_of_their_mean": 6}, "zero-point_change_eV": 0.0, "rates": {"100 °C": {"prefactor_THz": 5.8, "log10_of_the_rate_per_second": {"r²SCAN": 5.7, "HSE06": 5.5, "DD-PBE0": 5.5, "HISS": 5.8, "HSE06, relaxed": 5.3}, "range_in_decades": 0.5, "H's_rate_over_D's": 0.9}, "250 °C": {"prefactor_THz": 6.4, "log10_of_the_rate_per_second": {"r²SCAN": 7.8, "HSE06": 7.6, "DD-PBE0": 7.6, "HISS": 7.8, "HSE06, relaxed": 7.5}, "range_in_decades": 0.3, "H's_rate_over_D's": 0.9}, "400 °C": {"prefactor_THz": 6.9, "log10_of_the_rate_per_second": {"r²SCAN": 8.9, "HSE06": 8.8, "DD-PBE0": 8.8, "HISS": 9.0, "HSE06, relaxed": 8.7}, "range_in_decades": 0.3, "H's_rate_over_D's": 1.0}}}, {"hop": "the proton moves to another O", "saddles_on_the_way": 5, "H_moves_Å": [4.22], "film's_change": {"furthest_move": "Zn by 1.37 Å", "move_over_0.5_Å": "3 Zn, 1 Ga, 1 O and 2 In", "bonds_broken": "2 In–O, 2 Ga–O and 4 Zn–O", "bonds_made": "2 In–O, 1 Ga–O and 4 Zn–O"}, "saddle": {"its_unstable_mode_moves_most": "H", "hydrogen": [{"nearest_O_Å": 1.052, "next_O_Å": 1.51, "between_those_O_Å": 2.49, "nearest_O's_metals": "Ga at 1.92 Å (4 O), In at 2.26 Å (5 O), In at 2.27 Å (5 O)", "Bader_charge_e": 0.64}], "atoms_within_3.5_Å_of_the_moving_H_xyz": "H 0.00 0.00 0.00; O -0.57 -0.02 -0.88; O 1.31 -0.05 0.74; Ga 1.08 0.14 -1.85; O -1.10 -1.77 1.36; O -1.05 1.08 2.07; In 0.88 -1.54 2.09; In -0.86 -2.12 -1.66; In -2.30 1.45 -0.93; Ga -2.21 -0.36 1.85; O 1.16 -1.72 -2.10; O 2.30 1.38 -1.32; O -3.24 -0.01 0.33; O -0.82 2.28 -2.23; Zn 1.69 2.83 -0.29; Zn 3.09 0.27 1.33", "imaginary_wavenumber_cm⁻¹": 91}, "end": {"hydrogen_is": "a hydroxyl", "hydrogen": [{"nearest_O_Å": 1.0, "next_O_Å": 1.7, "between_those_O_Å": 2.69, "nearest_O's_metals": "Ga at 1.93 Å (4 O), In at 2.25 Å (5 O), In at 2.29 Å (5 O)", "Bader_charge_e": 0.61}]}, "end_over_the_start_eV": {"r²SCAN": 0.25, "HSE06": 0.2, "DD-PBE0": 0.18, "HISS": 0.03, "HSE06, relaxed": 0.2}, "barrier_eV": {"r²SCAN": 0.61, "HSE06": 0.61, "DD-PBE0": 0.6, "HISS": 0.53, "HSE06, relaxed": 0.61}, "barrier's_range_across_methods": {"eV": 0.09, "percent_of_their_mean": 15}, "zero-point_change_eV": -0.03, "rates": {"100 °C": {"prefactor_THz": 7.7, "log10_of_the_rate_per_second": {"r²SCAN": 4.6, "HSE06": 4.7, "DD-PBE0": 4.7, "HISS": 5.8, "HSE06, relaxed": 4.6}, "range_in_decades": 1.2, "H's_rate_over_D's": 1.5}, "250 °C": {"prefactor_THz": 5.8, "log10_of_the_rate_per_second": {"r²SCAN": 6.9, "HSE06": 6.9, "DD-PBE0": 6.9, "HISS": 7.7, "HSE06, relaxed": 6.8}, "range_in_decades": 0.8, "H's_rate_over_D's": 1.3}, "400 °C": {"prefactor_THz": 4.9, "log10_of_the_rate_per_second": {"r²SCAN": 8.1, "HSE06": 8.1, "DD-PBE0": 8.2, "HISS": 8.7, "HSE06, relaxed": 8.1}, "range_in_decades": 0.7, "H's_rate_over_D's": 1.2}}}, {"hop": "the proton moves to another O", "saddles_on_the_way": 4, "H_moves_Å": [4.68], "film's_change": {"furthest_move": "Zn by 1.33 Å", "move_over_0.5_Å": "2 Zn, 2 O, 1 Ga and 2 In", "bonds_broken": "1 In–O, 1 Ga–O and 4 Zn–O", "bonds_made": "2 In–O, 1 Ga–O and 3 Zn–O"}, "saddle": {"its_unstable_mode_moves_most": "H", "hydrogen": [{"nearest_O_Å": 1.162, "next_O_Å": 1.29, "between_those_O_Å": 2.43, "nearest_O's_metals": "Ga at 2.12 Å (5 O), In at 2.18 Å (5 O), In at 2.23 Å (5 O)", "Bader_charge_e": 0.62}], "atoms_within_3.5_Å_of_the_moving_H_xyz": "H 0.00 0.00 0.00; O -0.49 -0.32 -1.00; O 0.28 0.60 1.11; Ga -1.01 1.73 -1.23; In -2.49 -0.85 -0.32; O -2.44 1.24 -0.23; In -0.59 -0.37 2.74; O 0.56 2.68 -0.84; O 2.38 -0.27 -1.63; O 1.12 -2.67 0.31; In 0.76 -0.71 -2.80; In 2.44 1.59 -0.76; In 2.40 -1.41 1.32; Zn 1.80 1.21 2.25; O -2.60 -0.61 1.98; O -0.27 1.41 -3.00; O 3.16 0.50 0.97; Ga -0.44 -3.35 0.84; O 1.45 -0.61 3.11", "imaginary_wavenumber_cm⁻¹": 736}, "end": {"hydrogen_is": "a hydroxyl", "hydrogen": [{"nearest_O_Å": 1.049, "next_O_Å": 1.42, "between_those_O_Å": 2.46, "nearest_O's_metals": "Ga at 1.84 Å (4 O), In at 2.13 Å (5 O)", "Bader_charge_e": 0.64}]}, "end_over_the_start_eV": {"r²SCAN": -0.39, "HSE06": -0.45, "DD-PBE0": -0.47, "HISS": -0.62, "HSE06, relaxed": -0.45}, "barrier_eV": {"r²SCAN": 0.77, "HSE06": 0.8, "DD-PBE0": 0.8, "HISS": 0.77, "HSE06, relaxed": 0.81}, "barrier's_range_across_methods": {"eV": 0.05, "percent_of_their_mean": 6}, "zero-point_change_eV": -0.12, "rates": {"100 °C": {"prefactor_THz": 1100.0, "log10_of_the_rate_per_second": {"r²SCAN": 4.6, "HSE06": 4.2, "DD-PBE0": 4.3, "HISS": 4.7, "HSE06, relaxed": 4.1}, "range_in_decades": 0.6, "H's_rate_over_D's": 3.9}, "250 °C": {"prefactor_THz": 400.0, "log10_of_the_rate_per_second": {"r²SCAN": 7.2, "HSE06": 6.9, "DD-PBE0": 6.9, "HISS": 7.2, "HSE06, relaxed": 6.8}, "range_in_decades": 0.4, "H's_rate_over_D's": 2.6}, "400 °C": {"prefactor_THz": 250.0, "log10_of_the_rate_per_second": {"r²SCAN": 8.6, "HSE06": 8.4, "DD-PBE0": 8.4, "HISS": 8.6, "HSE06, relaxed": 8.3}, "range_in_decades": 0.3, "H's_rate_over_D's": 2.1}}}], "notes": ["The search ended while the defect was still finding lower forms, so few of this one's hops were tried."]}, {"charge": "−1", "start": {"hydrogen_is": "H on metal", "hydrogen": [{"nearest_O_Å": 2.484, "its_metals": "Zn at 1.59 Å (3 O), Zn at 1.75 Å (4 O)", "Bader_charge_e": -0.41}]}, "search": "63 relaxations at neighbouring places, 18 NEBs and 23 saddles", "ionising": "It can give electrons to the conduction band, as it becomes a hydroxyl. In r²SCAN the lowest such way found has its top 0.86 eV over the start. That is only an upper bound, and has no rate, since the band lies well over its true edge at this k-point. That way is lower than any hop that was found at this charge, so in r²SCAN it would probably ionise first.", "hops": [{"hop": "H moves among the metals", "saddles_on_the_way": 4, "at_the_highest": "a rearrangement on the way", "H_moves_Å": [2.4], "film's_change": {"furthest_move": "O by 1.63 Å", "move_over_0.5_Å": "2 O, 1 Ga and 1 In", "bonds_broken": "2 In–O", "bonds_made": "2 In–O, 1 Ga–O and 1 Zn–O"}, "saddle": {"its_unstable_mode_moves_most": "H", "hydrogen": [{"nearest_O_Å": 2.231, "its_metals": "In at 1.80 Å (3 O), Zn at 1.83 Å (4 O)", "Bader_charge_e": -0.41}], "atoms_within_3.5_Å_of_the_moving_H_xyz": "H 0.00 0.00 0.00; In -0.84 -1.56 -0.32; Zn 1.59 -0.30 -0.85; O -0.33 1.84 1.22; Ga -1.81 0.75 1.34; O 0.30 0.03 -2.37; Ga 1.39 1.20 1.64; O -1.49 -1.02 1.72; O 1.12 -2.28 -0.26; O 2.41 1.12 0.04; O -2.69 0.67 -0.28; O 1.93 -0.48 2.31; Zn -0.02 2.14 -2.57", "imaginary_wavenumber_cm⁻¹": 70}, "end": {"hydrogen_is": "H on metal", "hydrogen": [{"nearest_O_Å": 2.368, "its_metals": "Zn at 1.78 Å (4 O), In at 1.82 Å (4 O)", "Bader_charge_e": -0.4}]}, "end_over_the_start_eV": {"r²SCAN": 1.03, "HSE06": 0.97, "DD-PBE0": 0.97, "HISS": 1.02, "HSE06, relaxed": 0.98}, "barrier_eV": {"r²SCAN": 1.23, "HSE06": 1.17, "DD-PBE0": 1.19, "HISS": 1.31, "HSE06, relaxed": 1.18}, "barrier's_range_across_methods": {"eV": 0.13, "percent_of_their_mean": 11}, "zero-point_change_eV": -0.02, "rates": {"100 °C": {"prefactor_THz": 20.0, "log10_of_the_rate_per_second": {"r²SCAN": -3.3, "HSE06": -2.6, "DD-PBE0": -2.7, "HISS": -4.3, "HSE06, relaxed": -2.6}, "range_in_decades": 1.8, "H's_rate_over_D's": 1.0}, "250 °C": {"prefactor_THz": 19.0, "log10_of_the_rate_per_second": {"r²SCAN": 1.4, "HSE06": 2.0, "DD-PBE0": 1.9, "HISS": 0.7, "HSE06, relaxed": 2.0}, "range_in_decades": 1.3, "H's_rate_over_D's": 1.0}, "400 °C": {"prefactor_THz": 19.0, "log10_of_the_rate_per_second": {"r²SCAN": 4.1, "HSE06": 4.5, "DD-PBE0": 4.4, "HISS": 3.5, "HSE06, relaxed": 4.5}, "range_in_decades": 1.0, "H's_rate_over_D's": 1.0}}}, {"hop": "H moves among the metals", "saddles_on_the_way": 3, "H_moves_Å": [3.97], "film's_change": {"furthest_move": "O by 1.77 Å", "move_over_0.5_Å": "2 O and 1 Zn", "bonds_broken": "1 In–O and 1 Zn–O", "bonds_made": "1 Zn–O"}, "saddle": {"its_unstable_mode_moves_most": "O", "hydrogen": [{"nearest_O_Å": 2.317, "its_metals": "In at 1.76 Å (4 O), Ga at 1.99 Å (4 O)", "Bader_charge_e": -0.43}], "moving_O's_metals": "Ga at 1.78 Å (4 O), Ga at 1.82 Å (5 O)", "atoms_within_3.5_Å_of_the_moving_O_xyz": "O 0.00 0.00 0.00; Ga 0.22 1.06 -1.42; Ga -0.16 -1.75 0.49; H 1.26 -0.58 -1.85; O 1.21 -1.21 1.90; O -0.65 2.49 -0.31; O -1.87 -1.44 1.32; In 0.70 2.37 1.29; Zn -2.27 0.46 1.57; O -0.62 1.12 2.56; O -1.01 -2.50 -1.11; Ga 2.80 -0.60 1.02; O 2.52 1.37 1.02; O 1.77 2.05 -1.68; O -0.66 1.00 -3.03; Ga 0.32 -0.33 3.25", "imaginary_wavenumber_cm⁻¹": 93}, "end": {"hydrogen_is": "H on metal", "hydrogen": [{"nearest_O_Å": 2.385, "its_metals": "In at 1.79 Å (4 O), Ga at 2.05 Å (4 O)", "Bader_charge_e": -0.45}]}, "end_over_the_start_eV": {"r²SCAN": 1.1, "HSE06": 1.04, "DD-PBE0": 1.03, "HISS": 1.01, "HSE06, relaxed": 1.04}, "barrier_eV": {"r²SCAN": 1.39, "HSE06": 1.37, "DD-PBE0": 1.36, "HISS": 1.36, "HSE06, relaxed": 1.38}, "barrier's_range_across_methods": {"eV": 0.03, "percent_of_their_mean": 2}, "zero-point_change_eV": 0.0, "rates": {"100 °C": {"prefactor_THz": 11.0, "log10_of_the_rate_per_second": {"r²SCAN": -5.8, "HSE06": -5.5, "DD-PBE0": -5.4, "HISS": -5.4, "HSE06, relaxed": -5.5}, "range_in_decades": 0.4, "H's_rate_over_D's": 1.1}, "250 °C": {"prefactor_THz": 12.0, "log10_of_the_rate_per_second": {"r²SCAN": -0.3, "HSE06": -0.1, "DD-PBE0": -0.1, "HISS": -0.1, "HSE06, relaxed": -0.2}, "range_in_decades": 0.3, "H's_rate_over_D's": 1.0}, "400 °C": {"prefactor_THz": 12.0, "log10_of_the_rate_per_second": {"r²SCAN": 2.7, "HSE06": 2.8, "DD-PBE0": 2.9, "HISS": 2.9, "HSE06, relaxed": 2.8}, "range_in_decades": 0.2, "H's_rate_over_D's": 1.0}}}]}], "note_on_the_runs": "A run of rough relaxations has up to four, with the time of all and the steps of the longest.", "run_times": ["rough r²SCAN relaxations of a search, in our DFT code, 27 runs (169 atoms): 67 to 522 s each on 8 vCPUs (AMD EPYC).", "rough r²SCAN bands, with their saddles and descents, in our DFT code, 124 runs (169 atoms): 159 to 2,309 s each on 8 vCPUs (AMD EPYC, AMD EPYC 9755, Intel Xeon).", "rough r²SCAN relaxations of a search, in our DFT code, 2 runs (169 atoms): 158 to 568 s each on 4 vCPUs (AMD EPYC 9755).", "a rough r²SCAN saddle and its descents, in our DFT code, 3 runs (169 atoms): 360 to 596 s each on 4 vCPUs (AMD EPYC, AMD EPYC 9755).", "r²SCAN saddle search and single point, in our DFT code, 7 runs (169 atoms): 282 to 640 s each on 8 vCPUs (AMD EPYC, AMD EPYC 9755, Intel Xeon).", "single points in HSE06, DD-PBE0, HISS, with the search for lower states, in our DFT code, 10 runs (169 atoms): 39 to 53 s each on one H100.", "HSE06 saddle search and single point, in our DFT code, 5 runs (169 atoms): 29 to 38 s each on one H100.", "r²SCAN relaxation and single point, in our DFT code, 6 runs (169 atoms): 219 to 546 s each on 8 vCPUs (AMD EPYC, Intel Xeon).", "HSE06 relaxation and single point, in our DFT code, 5 runs (169 atoms): 22 to 25 s each on one H100.", "the whole cell's rough r²SCAN force constants, by finite differences, in our DFT code, 8 runs (169 atoms): 177 to 310 s each on one H100.", "the whole cell's rough r²SCAN force constants, by finite differences, in our DFT code, 2 runs (169 atoms): 191 to 199 s each on one H200.", "single points in HSE06, DD-PBE0, HISS, with the search for lower states, in our DFT code, 2 runs (169 atoms): 39 to 44 s each on one H200.", "HSE06 saddle search and single point, in our DFT code (169 atoms): 29 s on one H200.", "HSE06 relaxation and single point, in our DFT code (169 atoms): 21 s on one H200.", "single points in r²SCAN, HSE06, DD-PBE0, HISS, with the search for lower states, in our DFT code, 3 runs (169 atoms): 42 to 47 s each on one H100."]}